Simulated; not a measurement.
{"material": "amorphous In₁₀Ge₅S₈₅", "nominal_atomic_percent": {"Ge": 5.0, "In": 10.0, "S": 85.0}, "how_its_cells_were_made": "A learned potential (a NEP) cooled 6 melts of about 100 atoms (starting temperature 1200 K) at 0.7 K/ps, under 0.3 GPa, and another, PET-MAD, annealed them. VASP, in r²SCAN+rVV10 without spin, then relaxed each glass's atoms and volume at 0 K. The melts were cooled under a load, which was chosen to bring six trial glasses near their measured densities. So fast a quench leaves more disorder than a real glass has, and the composition may really crystallise or unmix.", "cell": "Number 4 of 6. One cell's values scatter about the glass's.", "atoms_in_the_cell": {"Ge": 5, "In": 10, "S": 85}, "structure": {"method": "A learned potential's quench, last relaxed in r²SCAN+rVV10 by our DFT code.", "cubic_cell_side_angstrom": 13.816, "positions_angstrom": {"Ge": [[10.91, 10.88, 13.51], [1.04, 2.54, 12.25], [10.23, 0.07, 12.2], [5.15, 3.18, 6.47], [10.46, 9.11, 2.86]], "In": [[0.77, 9.38, 8.07], [9.4, 11.76, 9.34], [12.25, 9.37, 10.49], [12.75, 12.4, 7.81], [2.61, 5.71, 6.41], [11.51, 6.46, 4.44], [10.95, 9.67, 6.65], [2.38, 3.55, 9.05], [5.23, 7.76, 8.71], [12.78, 5.64, 8.18]], "S": [[3.62, 11.33, 8.25], [2.52, 11.13, 3.86], [7.96, 7.22, 11.1], [13.23, 12.89, 2.99], [10.1, 2.44, 2.36], [10.03, 2.22, 12.76], [4.7, 4.78, 0.04], [12.02, 9.09, 12.94], [13.22, 3.07, 13.69], [3.42, 6.08, 8.73], [1.41, 2.57, 3.99], [9.37, 9.18, 4.75], [4.97, 4.53, 11.84], [7.22, 6.08, 9.66], [3.04, 11.55, 11.78], [7.34, 11.47, 6.14], [3.51, 9.24, 3.89], [4.57, 12.99, 1.84], [11.95, 12.83, 13.2], [1.84, 4.36, 3.07], [5.73, 11.4, 1.82], [2.65, 12.51, 6.9], [9.5, 5.92, 2.63], [11.87, 4.36, 10.19], [4.1, 2.13, 8.1], [3.94, 1.47, 11.51], [1.61, 11.48, 13.26], [0.45, 0.3, 1.72], [6.79, 8.24, 6.84], [9.31, 7.6, 1.55], [0.06, 5.11, 2.34], [5.99, 9.92, 5.96], [0.01, 11.19, 9.77], [12.03, 0.32, 4.13], [2.28, 9.96, 0.65], [7.05, 4.15, 7.2], [1.25, 0.79, 9.33], [1.36, 4.35, 11.09], [7.38, 5.81, 3.68], [9.89, 4.8, 10.1], [3.19, 9.42, 7.6], [13.79, 5.01, 0.3], [6.92, 2.06, 3.89], [2.05, 1.03, 2.79], [6.93, 11.75, 9.4], [4.84, 12.28, 12.53], [7.82, 2.5, 8.19], [2.91, 1.76, 13.28], [6.64, 12.72, 7.62], [9.02, 11.0, 12.23], [5.63, 2.33, 2.3], [0.24, 0.74, 11.15], [5.81, 10.81, 13.48], [5.66, 2.61, 11.68], [6.44, 5.93, 0.47], [5.81, 0.73, 1.06], [6.62, 7.54, 3.37], [10.82, 1.99, 7.1], [10.5, 0.05, 10.04], [4.52, 7.74, 12.05], [8.94, 2.19, 0.7], [5.71, 1.3, 5.37], [13.33, 10.45, 6.22], [2.05, 7.9, 3.64], [10.22, 11.04, 1.82], [3.6, 12.36, 5.06], [2.44, 7.83, 11.86], [8.37, 12.83, 12.92], [10.4, 12.19, 7.03], [10.16, 0.57, 3.37], [12.47, 8.27, 3.07], [10.17, 9.36, 9.16], [0.77, 4.17, 7.2], [9.78, 6.33, 11.5], [13.68, 0.88, 7.82], [1.13, 7.4, 5.45], [4.37, 4.69, 5.07], [11.98, 4.05, 4.69], [11.02, 3.94, 6.57], [13.77, 7.56, 9.57], [11.22, 7.05, 6.82], [5.78, 7.62, 1.28], [1.68, 8.11, 13.73], [5.31, 9.13, 10.77], [8.85, 1.5, 6.73]]}}, "density": {"method": "The volume that VASP's r²SCAN+rVV10 gave after the learned potential's quench.", "known_error": "It was about 4% under the measured density in 32 chalcogenide glasses and films.", "g_per_cm3": 2.67}, "thermal_conductivity": {"method": "Calculated by the harmonic theory of Allen and Feldman, in r²SCAN+rVV10 without spin, by our plane-wave PAW DFT code. That relaxed the cell's atoms again at its volume, to 0.003 eV/Å, and found its force constants by perturbation theory, at 300 eV and Γ. They were interpolated to 4×4×4 wavevectors. The long-ranged forces of the Born charges are left out in this cell, where the filled and empty levels at that k-point, which may be a defect's, lie within 0.5 eV, and the levels there are smeared by 0.05 eV. A mode's diffusivity sums its couplings to the others by the heat flux, and we gave that sum's delta function a Gaussian's standard deviation of 0.63 meV, which is four spacings of the lower half of the modes. The modes have Bose–Einstein statistics, and the structure is frozen at every temperature. Anharmonicity, the long free paths of sound waves, any electrons' heat and a film's interfaces are left out.", "known_error": "It usually reads low, and it failed its check on changes. For about 35 chalcogenide glasses and films at room temperature, it gave a median of about 0.75 of the measured value, and 0.6 to 1.15 for eight in ten. Most bulk selenides read about 0.7, as did Ge₂Sb₂Te₅, the best-measured film, while one laboratory's films and two Te-rich glasses mostly read high. It followed the changes among bulk Ge–Ga–Se glasses, but among like tellurides it did worse than assuming none. Other temperatures are unchecked, and many such glasses soften or crystallise below 600 K.", "at_300_k_w_per_m_k": 0.155, "along_x_y_and_z_at_300_k_w_per_m_k": [0.155, 0.148, 0.163], "by_temperature_w_per_m_k": {"100 K": 0.137, "150 K": 0.147, "200 K": 0.152, "250 K": 0.154, "300 K": 0.155, "400 K": 0.157, "500 K": 0.158, "600 K": 0.158}}, "run_times": ["r²SCAN+rVV10 relaxation, perturbation theory and Allen–Feldman sums in our DFT code (100 atoms): 461 s on 16 vCPUs (AMD EPYC)."]}